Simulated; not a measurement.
{"formula": "Na2Lu2B2TeO10", "space_group": "P2_1/c", "property": "band gap under pressure", "method": {"name": "r²SCAN, from cells of slightly less and more volume with the shape and atoms relaxed, at 0 K", "program": "dft", "known_error": "In our tests of r²SCAN on nine mostly stiff crystals without moments, the gap's dE/d ln V was on average 1.0 eV from the measured one and its dE/dP 7 meV per GPa, though a soft crystal's error per GPa can be many times that."}, "notes": ["The slopes leave out spin–orbit coupling, which can change them.", "The remaining notes are on the crystal's structure and ground state.", "The gap in r²SCAN is typically 20 to 30% too narrow, by our tests."], "caution": "Some of these results are doubtful; see the notes after them.", "values": {"gap_slope_with_pressure_meV_per_GPa": null, "gap_slope_with_log_volume_eV": null, "least_direct_gap_slope_with_log_volume_eV": null, "hydrostatic_bulk_modulus_GPa": 114}, "structure": {"cell": {"a": 6.245, "b": 9.818, "c": 6.652, "beta": 103.54}, "sites": [["Na", "4e", 0.4158, 0.1109, 0.8307], ["Lu", "4e", 0.1265, 0.6663, 0.0225], ["B", "4e", 0.3378, 0.1, 0.3727], ["Te", "2a", 0, 0, 0], ["O", "4e", 0.0041, 0.1519, 0.8211], ["O", "4e", 0.1628, 0.6166, 0.3623], ["O", "4e", 0.1964, 0.0612, 0.4911], ["O", "4e", 0.2919, 0.063, 0.1616], ["O", "4e", 0.4774, 0.6718, 0.0516]], "relaxed_in": "r²SCAN", "starting_structure": "a measured one from the Crystallography Open Database"}, "ground_state": {"method": "r²SCAN", "program": "dft", "energy_above_hull_meV_per_atom": 0, "band_gap_eV": 3.84, "band_gap_with_spin_orbit_eV": 3.77, "magnetic_order": "none"}, "notes_on_the_results": {"notes": ["With 2% less and more volume (steps of 0.02 in ln V), and the shape and atoms relaxed, the pressure changes by +2.34 and −2.20 GPa, which is a bulk modulus of 114 GPa. Each 1% of volume changes a by 0.35%, b by 0.27% and c by 0.32%, and the angles too.", "The r²SCAN gap changes by +59 meV when squeezed and by −75 meV when stretched. Those make no single slope. The squeezed side alone gives a dE/d ln V of −2.93 eV and the stretched side −3.77, and neither counts as a result.", "The least direct gap changes by +54 meV when squeezed and by −74 meV when stretched. Those make no single slope. The squeezed side alone gives a dE/d ln V of −2.68 eV and the stretched side −3.70, and neither counts as a result."]}, "run_times": {"this_property": ["r²SCAN relaxation in a fixed cell, 9 runs (34 atoms, 100 k-points): from 65 s (4 steps) to 2.7 min (7 steps) on 16 vCPUs (Intel Xeon), summing to 14 min.", "r²SCAN single point with band energies, 3 runs (34 atoms, 24 k-points, bands at 36 k-points): 6 to 33 s each on 16 vCPUs, summing to 59 s.", "Together these used 3.9 vCPU-hours."]}}